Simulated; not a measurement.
{"formula": "Tm(HCO2)3", "space_group": "R3m", "property": "Raman spectrum", "method": {"name": "harmonic modes at Γ, from force constants, Born charges and Raman tensors by perturbation theory in r²SCAN, with Placzek's formula for a powder's areas at 532 nm and 300 K, off resonance", "program": "Our DFT code, with our own scripts for the modes, their symmetries and their areas", "known_error": "In our tests on 40 insulators, half of 110 measured Raman lines were met within 1.4%, and nine in ten within 7%; the line of largest area was the one that is measured strongest in 8 of 10 crystals (whose spectra we took from memory), and no efficiency was set against a measured one."}, "notes": ["Strongest means of largest area. Widths aren't calculated, and a narrow line may stand taller.", "Only a few kinds of bond are examined in naming a mode's motion, so it may also stretch others.", "Polar modes are given at their transverse frequencies, with only the Raman area that is scattered within about 15 cm⁻¹ of those. Their longitudinal and oblique waves scatter at other frequencies, and are left out of the lines, the total and the shares.", "Our tests of these vibrations against measurement had no crystal with a partly filled 4f shell in the core.", "Stability away from Γ wasn't calculated.", "The remaining notes are on the crystal's structure and ground state.", "Tm is calculated as trivalent, with its 4f electrons held in the core, so their moment and levels are left out. Its PAW file is pslibrary's, regenerated with an added f projector that was set by agreement with VASP.", "Tm's empty 4f level may really lie below the conduction band, and narrow the gap.", "The gap in r²SCAN is usually too narrow, unless a real 4f level lies inside it."], "structure": {"cell": {"a": 10.248, "c": 3.908}, "sites": [["Tm", "3a", 0, 0, 0], ["H", "9b", 0.1613, 0.8387, 0.4809], ["C", "9b", 0.1794, 0.8206, 0.2134], ["O", "9b", 0.1302, 0.8698, 0.9833], ["O", "9b", 0.2497, 0.7503, 0.159]], "relaxed_in": "r²SCAN", "starting_structure": "a calculated one from the Materials Project"}, "values": {"lines_allowed_by_symmetry": 20, "strongest_line_cm-1": 3078, "strongest_line_percent_of_area": 29, "strongest_line_efficiency_1e-9_per_cm_per_sr": 100, "total_efficiency_1e-9_per_cm_per_sr": 350, "lines": [{"frequency_cm-1": 142, "symmetry": "A1", "area_percent_of_strongest": 2, "kinetic_energy_and_motion": "Tm 44%, O 38%, C 16%; shifts HCO₂ groups"}, {"frequency_cm-1": 156, "symmetry": "E", "area_percent_of_strongest": 3, "kinetic_energy_and_motion": "O 44%, C 28%, Tm 22%; shifts HCO₂ groups"}, {"frequency_cm-1": 187, "symmetry": "E", "area_percent_of_strongest": 63, "kinetic_energy_and_motion": "O 55%, C 23%, H 18%; turns HCO₂ groups"}, {"frequency_cm-1": 217, "symmetry": "E", "area_percent_of_strongest": 9, "kinetic_energy_and_motion": "O 69%, C 21%; shifts HCO₂ groups"}, {"frequency_cm-1": 233, "symmetry": "E", "area_percent_of_strongest": 8, "kinetic_energy_and_motion": "O 57%, C 24%; shifts HCO₂ groups"}, {"frequency_cm-1": 272, "symmetry": "E", "area_percent_of_strongest": 32, "kinetic_energy_and_motion": "O 82%; turns HCO₂ groups"}, {"frequency_cm-1": 283, "symmetry": "A1", "area_percent_of_strongest": 9, "kinetic_energy_and_motion": "O 83%, C 16%; shifts HCO₂ groups"}, {"frequency_cm-1": 330, "symmetry": "A1", "area_percent_of_strongest": 1, "kinetic_energy_and_motion": "O 79%; turns HCO₂ groups"}, {"frequency_cm-1": 348, "symmetry": "E", "area_percent_of_strongest": 9, "kinetic_energy_and_motion": "O 91%; turns HCO₂ groups"}, {"frequency_cm-1": 785, "symmetry": "E", "area_percent_of_strongest": 3, "kinetic_energy_and_motion": "O 75%, C 23%; bends HCO₂ groups"}, {"frequency_cm-1": 789, "symmetry": "A1", "area_percent_of_strongest": 3, "kinetic_energy_and_motion": "O 72%, C 26%; bends HCO₂ groups"}, {"frequency_cm-1": 1116, "symmetry": "E", "area_percent_of_strongest": "<1", "kinetic_energy_and_motion": "H 61%, C 34%; bends HCO₂ groups"}, {"frequency_cm-1": 1381, "symmetry": "E", "area_percent_of_strongest": 19, "kinetic_energy_and_motion": "O 56%, C 40%; stretches C–O symmetrically"}, {"frequency_cm-1": 1388, "symmetry": "A1", "area_percent_of_strongest": 61, "kinetic_energy_and_motion": "O 58%, C 38%; stretches C–O symmetrically"}, {"frequency_cm-1": 1441, "symmetry": "A1", "area_percent_of_strongest": 6, "kinetic_energy_and_motion": "H 65%, O 23%; bends HCO₂ groups"}, {"frequency_cm-1": 1466, "symmetry": "E", "area_percent_of_strongest": 3, "kinetic_energy_and_motion": "H 81%, O 15%; bends HCO₂ groups"}, {"frequency_cm-1": 1597, "symmetry": "A1", "area_percent_of_strongest": 5, "kinetic_energy_and_motion": "C 57%, H 28%; stretches C–O antisymmetrically"}, {"frequency_cm-1": 1602, "symmetry": "E", "area_percent_of_strongest": 2, "kinetic_energy_and_motion": "C 67%, O 20%; stretches C–O antisymmetrically"}, {"frequency_cm-1": 3078, "symmetry": "A1", "area_percent_of_strongest": 100, "kinetic_energy_and_motion": "H 92%; stretches C–H"}, {"frequency_cm-1": 3080, "symmetry": "E", "area_percent_of_strongest": 8, "kinetic_energy_and_motion": "H 91%; stretches C–H"}], "optical_modes_by_where_symmetry_allows_them": {"Raman and infrared": "8A1 + 12E", "neither Raman nor infrared": "4A2"}, "mean_electronic_permittivity": 2.98}, "ground_state": {"method": "r²SCAN", "program": "our DFT code", "energy_above_hull_meV_per_atom": 132, "magnetic_order_without_4f_moments": "none"}, "notes_on_the_results": {"notes": ["In the vibration at 3078 cm⁻¹, with the largest move of an atom taken as 0.1 Å, the first-order changes of length include +0.11 Å for C–H (1.09 Å long).", "For the three strongest lines, the sites with at least 15% of the kinetic energy are: H (92%) in the A1 line at 3078 cm⁻¹; O1 (48%), C (23%) and H (18%) in the E line at 187 cm⁻¹; C (38%), O2 (31%) and O1 (27%) in the A1 line at 1388 cm⁻¹. An element's sites are numbered in the structure's order."]}, "run_times": {"this_property": ["Our DFT code, r²SCAN DFPT Γ-point phonons, permittivity and Born charges with their ground state (13 atoms, 112 k-points): 3.7 min on 16 vCPUs (Intel Xeon).", "Our DFT code, r²SCAN DFPT Raman tensors and χ⁽²⁾ with their ground state (13 atoms, 4×4×4 k-mesh, 4×4×4 k-mesh for the field's response in a reduced basis): 2.8 min on 16 vCPUs (Intel Xeon).", "Together these used 1.7 vCPU-hours."]}}